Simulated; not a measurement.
{"formula": "Mg2Zr4Ti", "space_group": "Cmmm", "property": "orbital make-up of the electronic states", "method": {"name": "r²SCAN, with Löwdin's projections of the states", "program": "our DFT code", "known_error": "In our tests on 61 crystals, our DFT code and VASP agreed within 0.05 eV on a centre and 1 point on a share nine times in ten, but another choice of orbitals often changes a share by 10 to 60% of itself, and typically moves a centre by 0.1 eV, or by 0.3 for an early metal's d and 0.7 for a metal's p."}, "notes": ["Our DFT code projects the states on free atoms' orbitals, made orthogonal by Löwdin's method, and our own script averages over energy, so counts and shares are approximate.", "A shell's centre is the mean energy of the middle 80% of its filled states, over all its element's atoms, and its marks are the means around their 10% and 90% points. Its count includes its share of the bonds, so a formally empty shell has one too.", "Energies are from the Fermi level, and states are counted down to −17 eV. A shell may have gaps between its marks, so its centre is a mean and needn't be a level. Weight in a distant band can pull a mark far out, and the centre too.", "Densities of states are of both spins, and are converged to about 5%, except beside narrow peaks and in dips. Those at the Fermi level are averaged over about 0.1 eV, so beside a steep edge they take in its tail.", "The rest of the states lies in shells that aren't named, such as most elements' outer s, or in no orbital, as between the atoms. Most metals' empty p shells aren't projected on, so their neighbours' counts and shares take in part of that weight."], "caution": "The crystal's structure or ground state is in some doubt; see the notes after the results.", "structure": {"cell": {"a": 3.12, "b": 33.15, "c": 3.1}, "sites": [["Mg", "4i", 0, 0.2081, 0], ["Zr", "4i", 0, 0.0643, 0], ["Zr", "4j", 0, 0.3667, 0.5], ["Ti", "2c", 0.5, 0, 0.5]], "relaxed_in": "r²SCAN", "starting_structure": "a calculated one from the Alexandria database"}, "values": {"filled_shells": {"Zr 4d": {"electrons_per_atom": 3.2, "centre_eV": -1.4, "lower_mark_eV": -2.7, "upper_mark_eV": -0.3}, "Ti 3d": {"electrons_per_atom": 2.8, "centre_eV": -1.16, "lower_mark_eV": -2.4, "upper_mark_eV": -0.2}}, "states_at_the_fermi_level_per_eV_per_atom": 0.86, "mean_states_per_eV_per_atom_in_ranges_from_the_fermi_level": {"−1.5 to 0 eV": 1.01, "−0.3 to 0 eV": 1.02, "0 to 0.3 eV": 0.9, "0 to 1.5 eV": 1.12}, "shares_at_the_fermi_level_percent": {"Zr 4d": 57, "Ti 3d": 18, "the rest": 25}, "states_at_the_fermi_level_per_eV_per_atom_of_its_element": {"Zr 4d": 0.85, "Ti 3d": 1.08}}, "ground_state": {"method": "r²SCAN", "program": "our DFT code", "energy_above_hull_meV_per_atom": 95, "magnetic_order": "antiferromagnetic"}, "notes_on_the_results": {"notes": ["Within 1.5 eV of the Fermi level the density of states, per eV and atom and averaged over about 0.1 eV, is highest (1.42) at +0.85 eV. Within 1.5 eV of the Fermi level it is lowest (0.84) at −0.85 eV.", "The remaining notes are on the crystal's structure and ground state.", "DFT often gives a metal weak moments that the real one lacks, so this one's may not be real."]}, "run_times": {"this_property": ["Our DFT code, r²SCAN single point with density of states, 2 runs (14 atoms, 192 k-points, 900-point k-mesh for the density of states, spin-polarised): 67 to 74 s each on 16 vCPUs (AMD EPYC)."]}}